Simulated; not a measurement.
{"title": "On CuCl₂(001), one Cu atom takes 1 CH₃ in exchange for the surface's halide", "sort": "ligand exchange", "process": "A model of a step in thermal atomic layer etching. Materials and reagents are varied systematically, so this pair needn't be a known or workable etch.", "surface": "CuCl₂(001). The reacting atom is one of the top Cu atoms, chosen for its low coordination. It starts with 4 Cl as neighbours, of which no Cl is terminal.", "notation": "Each energy is that of its equation's right side less the left, so it's negative where energy is released. What isn't in square brackets is a gas.", "series": [{"series": "On chlorides, heavier halides and chlorinated surfaces, a metal atom takes 1 CH₃ in exchange for the surface's halide", "what_changes": "the surface", "here": "CuCl₂(001)"}, {"series": "On CuCl₂(001), one Cu atom takes 1 of an anionic ligand in exchange for the surface's halide", "what_changes": "the ligand", "here": "CH₃"}, {"series": "On CuCl₂(001), one Cu atom takes one CH₃ after another", "what_changes": "their number", "here": 1}], "method": {"slab": "The slab was cut from the crystal, at r²SCAN+rVV10's lattice, as a stoichiometric and nonpolar one whose ending the learned potential PET-MAD chose. Both its sides were relaxed in r²SCAN+rVV10 before its lowest atoms were held. Its ions start in high spin, all parallel. The searches for lower electronic states keep that order, and no Hubbard U is used. For this record DFT relaxed all but the 30 held atoms of the slab's 90 (Cu₃₀Cl₆₀), in a periodic cell of 13.04 by 13.04 Å at 101° (1.67 nm²) that is 27.5 Å high.", "dft": "Plane-wave PAW DFT in our DFT code, with a cutoff of 570 eV (around which the plane waves fade out), the Γ point alone, Gaussian smearing of 0.02 eV and a dipole correction. Each gas is one molecule in a box, at the same cutoff. Structures were converged on r²SCAN+rVV10's own forces, to 0.03 eV/Å unless a doubt says otherwise, by our optimiser, in which a learned potential only chooses the next point. Each energy is then a single point with a search for lower electronic states, magnetic ones included. The values in HSE06-D3(BJ), rev-vdW-DF2 and RPBE are such single points on r²SCAN+rVV10's structures, and not those methods' own minima or saddles. RPBE has no dispersion term, so can put a state that dispersion binds, as it does a large adsorbed molecule, far too high.", "search": "Each changed surface was searched with the potential PET-MAD-S 1.6, learned from r²SCAN without spin, with D3(BJ) added, in 144 to 480 relaxations from random starts, short hot dynamics, ligands placed anew and hops of anions. The lowest forms were then annealed and ranked again by a second learned potential, for further starts. Only forms in which every ligand is whole and bonded to the reacting atom, and no other metal atom has moved by over 1.6 Å, were counted. Those counts include a deeper search, from new starts and with more moves of anions, for the surface without its Cu atom and 2 Cl. The vacancy was also searched without the limit on moves, which gained 0.1 eV at most. Molecules' shapes and spins were searched with the learned potential OrbMol-v2. DFT relaxed the lowest one or few of each, and its own lowest is given. A lower form may exist.", "crystal": "The bulk crystal is CuCl₂ in the space group C2/m, relaxed in r²SCAN+rVV10, with a 7×7×4 mesh of k-points. It starts as a ferromagnet, and its largest moment in μB ends at 0.7 in HSE06-D3(BJ), 0.5 in RPBE, 0.5 in rev-vdW-DF2 and 0.6 in r²SCAN+rVV10."}, "known_errors": ["This sort missed our check against the temperatures at which chlorosilanes and TiCl₄ begin to etch fluoride powders, which tests only an order. Over 17 cases, the energy of an atom's whole removal from one flat face in r²SCAN+rVV10 put 28 of 38 like pairs (74%) in the measured order, where the mark was 75% and chance gives 50%. Those cases rest on seven slabs, and no other ligand or sort of surface was tested.", "A search with twice the effort and another seed led DFT to a form of one of the changed surfaces over 0.1 eV lower in 11 of 46 repeated cases (by up to 1.33 eV). Those repeats were made without any deeper search. On halides, slabs with 1.5 to 2.1 times the atoms changed 12 cases' energies by 0.076 eV on average (2.1% of their mean size), and by at most 0.22. VASP, on the same structures and where it found the same total moments, changed 26 cases' energies by 0.035 eV on average (1.3% of their mean size), and by at most 0.18. A finer k-mesh changed 24 cases' energies by 0.007 eV on average (0.2% of their mean size), and by at most 0.08.", "With two or more ligands on the atom, one search alone can miss a far lower form. ", "Molecules and crystals passed our check of the changes between like cases, against measured or tabulated enthalpies, which include the vibrations that these energies lack. r²SCAN+rVV10's mean errors, with their shares of the enthalpies' mean size, were 0.17 eV (5%) for 19 sublimations of halides, 0.10 eV (9%) for 13 gaseous dimers and adducts, 0.31 eV (33%) for 9 gas reactions that each exchange two to four F for Cl (half of it from InF₃ alone) and 0.33 eV (35%) for 4 reactions that form gaseous acetylacetonates. In the first two groups its values mostly lie above the enthalpies. On r²SCAN+rVV10's structures the four shares were 4, 8, 50 and 52% in HSE06-D3(BJ); 11, 10, 39 and 46% in rev-vdW-DF2; 43, 42, 41 and 53% in RPBE; 4, 5, 35 and 24% in ωB97M-V.", "Energies are electronic ones, extrapolated to no smearing, with no zero-point, thermal or entropy terms and no spin–orbit coupling. They hold for this slab and coverage, and the slab's size wasn't varied for this case.", "These are differences between minima. No barrier was calculated, nor any decomposition of the ligands, and each gas is the one written molecule, though some would condense or form larger ones."], "doubts": ["Some of these results are doubtful; see the notes after them."], "values": [{"quantity": "energy to take up the last ligand from its acid", "definition": "[the starting surface] + CH₄ → [the surface with 1 CH₃ on its Cu atom and 1 Cl fewer] + HCl", "eV": {"r²SCAN+rVV10": 1.77, "HSE06-D3(BJ)": 2.26, "rev-vdW-DF2": 1.19, "RPBE": 1.31}, "agreement": "The 3 methods with dispersion agree on the sign, and span 1.07 eV, or 60% of r²SCAN+rVV10's value. RPBE, without dispersion, has the same sign as r²SCAN+rVV10."}, {"quantity": "energy for the atom to leave with its ligands", "definition": "[the surface with 1 CH₃ on its Cu atom and 1 Cl fewer] → [the surface without its Cu atom and 2 Cl] + CuCl(CH₃)", "eV": {"r²SCAN+rVV10": 3.29, "HSE06-D3(BJ)": 2.88, "rev-vdW-DF2": 3.01, "RPBE": 1.36}, "agreement": "The 3 methods with dispersion agree on the sign, and span 0.41 eV, or 12% of r²SCAN+rVV10's value. RPBE, without dispersion, has the same sign as r²SCAN+rVV10."}, {"quantity": "energy for the atom to leave as its plain halide", "definition": "[the starting surface] → [the surface without its Cu atom and 2 Cl] + CuCl₂", "eV": {"r²SCAN+rVV10": 3.57, "HSE06-D3(BJ)": 3.71, "rev-vdW-DF2": 2.79, "RPBE": 1.26}, "agreement": "The 3 methods with dispersion agree on the sign, and span 0.92 eV, or 26% of r²SCAN+rVV10's value. RPBE, without dispersion, has the same sign as r²SCAN+rVV10."}, {"quantity": "energy of the whole removal from this site", "definition": "[the starting surface] + CH₄ → [the surface without its Cu atom and 2 Cl] + CuCl(CH₃) + HCl", "eV": {"r²SCAN+rVV10": 5.06, "HSE06-D3(BJ)": 5.14, "rev-vdW-DF2": 4.21, "RPBE": 2.68}, "agreement": "The 3 methods with dispersion agree on the sign, and span 0.93 eV, or 18% of r²SCAN+rVV10's value. RPBE, without dispersion, has the same sign as r²SCAN+rVV10."}, {"quantity": "energy of the whole removal from the bulk crystal", "definition": "[one Cu atom's share of the bulk crystal] + CH₄ → CuCl(CH₃) + HCl", "eV": {"r²SCAN+rVV10": 3.51, "HSE06-D3(BJ)": 3.55, "rev-vdW-DF2": 2.98, "RPBE": 1.95}, "agreement": "The 3 methods with dispersion agree on the sign, and span 0.57 eV, or 16% of r²SCAN+rVV10's value. RPBE, without dispersion, has the same sign as r²SCAN+rVV10."}], "notes": ["In 4 of the slabs the program warned of a lower magnetic state than the order that is kept.", "In the search for the surface with 1 CH₃ on its Cu atom and 1 Cl fewer, the learned potential met a form 0.62 eV below its own lowest, in which a ligand broke up or bonded to another atom than a metal's, and which DFT didn't calculate. That form was passed over, so the state may be metastable.", "In RPBE and rev-vdW-DF2 a slab has next to no gap where r²SCAN+rVV10 gives it one, so those values are less sure.", "HSE06-D3(BJ)'s values are less sure, since the program warned of the surface without its Cu atom and 2 Cl (lower energy magnetic state).", "rev-vdW-DF2's values are less sure, since the program warned of the starting surface, the surface with 1 CH₃ on its Cu atom and 1 Cl fewer, the surface without its Cu atom and 2 Cl and CuCl₂ (lower energy magnetic state, fractionally occupied shell).", "RPBE's values are less sure, since the program warned of the starting surface, the surface with 1 CH₃ on its Cu atom and 1 Cl fewer, the surface without its Cu atom and 2 Cl and CuCl₂ (lower energy magnetic state, changed orbitals)."], "states": {"about": "All of these are r²SCAN+rVV10's, unless a key names another method. An atom's number is its place in the cell, and a bonded neighbour is any atom within about 1.3 times the sum of the covalent radii. Atoms' moments are Hirshfeld's. A slab's gap and edges are those of the whole thin slab at its k-points, surface states and underside included, so they aren't the material's own. Where a molecule has no bound empty level, its LUMO is a state of its box. The dipole is the whole cell's, and is positive where its positive end is on top. Numbers differ from state to state. Positions are those of the reacting atom, its ligands and their bonded neighbours, or of the atoms around a vacancy, with the vacuum along +z.", "each": [{"state": "the starting surface", "formula": "Cu₃₀Cl₆₀", "bonded_neighbours_Å": {"Cu22": "Cl46 2.28, Cl54 2.28, Cl73 2.28, Cl81 2.28"}, "bonds_that_tie_it_to_the_surface_Å": {"Cu22": [2.28, 2.28, 2.28, 2.28]}, "bader_charges_e": {"Cu22": 1.01}, "moments_muB": {"cell": 30.0, "Cu22": 0.58, "sizes on the other Cu": "0.58 to 0.58"}, "gap_eV": {"r²SCAN+rVV10": 0.87, "HSE06-D3(BJ)": 2.53}, "band_edges_from_the_vacuum_eV": {"r²SCAN+rVV10": {"highest_filled": -7.12, "lowest_empty": -6.25}, "HSE06-D3(BJ)": {"highest_filled": -7.99, "lowest_empty": -5.46}}, "dipole_e_Å": 0.0, "positions_Å": "Cu22 5.84 7.99 13.11; Cl46 7.50 8.77 11.75; Cl54 5.40 6.21 11.75; Cl73 6.27 9.77 14.47; Cl81 4.18 7.21 14.47"}, {"state": "the surface with 1 CH₃ on its Cu atom and 1 Cl fewer", "formula": "Cu₃₀CH₃Cl₅₉", "other_starts_relaxed_by_dft_lie_higher_by_eV": [0.0, 0.0, 0.01], "bonded_neighbours_Å": {"Cu22": "C90 1.96, Cl80 2.19, Cl72 2.19, Cl46 2.30"}, "bonds_that_tie_it_to_the_surface_Å": {"Cu22": [2.19, 2.19, 2.3]}, "ligands'_bonds_to_metal_atoms_Å": ["CH₃: C90–Cu22 1.96"], "rise_from_its_starting_place_Å": 0.25, "bader_charges_e": {"Cu22": 0.9, "C90": -0.14, "sum over the ligands": 0.04}, "moments_muB": {"cell": 28.0, "Cu22": 0.0, "sizes on the other Cu": "0.26 to 0.58"}, "gap_eV": {"r²SCAN+rVV10": 0.15, "HSE06-D3(BJ)": 1.19}, "band_edges_from_the_vacuum_eV": {"r²SCAN+rVV10": {"highest_filled": -6.27, "lowest_empty": -6.12}, "HSE06-D3(BJ)": {"highest_filled": -6.58, "lowest_empty": -5.39}}, "dipole_e_Å": 0.17, "positions_Å": "Cu22 5.91 8.02 13.36; Cl46 7.46 8.77 11.85; Cl72 6.30 9.80 14.58; Cl80 5.28 6.40 12.04; C90 4.65 7.38 14.72; H91 4.85 6.31 14.76; H92 4.86 7.91 15.64; H93 3.68 7.63 14.28"}, {"state": "CH₄", "formula": "CH₄", "bonded_neighbours_Å": {"H1": "C2 1.09"}, "bader_charges_e": {"H1": -0.01, "C2": 0.02}}, {"state": "HCl", "formula": "HCl", "bonded_neighbours_Å": {"H1": "Cl2 1.28"}, "bader_charges_e": {"H1": 0.29, "Cl2": -0.29}}, {"state": "the surface without its Cu atom and 2 Cl", "formula": "Cu₂₉Cl₅₈", "other_starts_relaxed_by_dft_lie_higher_by_eV": [0.18, 0.59], "bonded_neighbours_Å": {"Cl53": "Cu24 2.13, Cu10 2.65", "Cl45": "Cu18 2.13, Cu6 2.65", "Cu24": "Cl53 2.13, Cl84 2.23, Cl61 2.26, Cl81 2.55", "Cu18": "Cl45 2.13, Cl69 2.23, Cl39 2.26, Cl70 2.55", "Cu10": "Cl54 2.27, Cl51 2.28, Cl62 2.29, Cl59 2.32, Cl53 2.65", "Cu6": "Cl54 2.27, Cl51 2.28, Cl46 2.29, Cl43 2.32, Cl45 2.65"}, "moments_muB": {"cell": 29.0, "sizes on the other Cu": "0.57 to 0.59"}, "gap_eV": {"r²SCAN+rVV10": 0.5, "HSE06-D3(BJ)": 2.05}, "dipole_e_Å": 0.07, "positions_Å": "Cu6 9.26 7.32 13.03; Cu10 7.19 4.78 13.03; Cu18 7.91 10.75 12.78; Cu24 3.55 5.42 12.78; Cl45 7.45 8.87 11.88; Cl53 5.30 6.25 11.88"}, {"state": "CuCl(CH₃)", "formula": "CuCH₃Cl", "bonded_neighbours_Å": {"Cu1": "C3 1.88, Cl2 2.06"}, "bader_charges_e": {"Cu1": 0.7, "Cl2": -0.53, "C3": -0.25}, "moments_muB": {"molecule": 1.0, "Cu1": 0.54, "C3": 0.22, "Cl2": 0.18}, "homo_lumo_gap_eV": {"r²SCAN+rVV10": 1.34, "HSE06-D3(BJ)": 2.73}, "positions_Å": "Cu1 7.42 8.77 8.34; Cl2 6.93 8.40 6.37; C3 8.06 7.96 9.91; H4 8.07 8.80 10.62; H5 7.38 7.18 10.22; H6 9.06 7.57 9.73"}, {"state": "CuCl₂", "formula": "CuCl₂", "bonded_neighbours_Å": {"Cu1": "Cl2 2.03, Cl3 2.03"}, "bader_charges_e": {"Cu1": 0.87, "Cl3": -0.43}, "moments_muB": {"molecule": 1.0, "Cu1": 0.49, "Cl2": 0.26, "Cl3": 0.26}}]}, "notes_on_the_results": {"doubts": ["In the surface with 1 CH₃ on its Cu atom and 1 Cl fewer Cu22 has lost its one unpaired spin, so it has gained or lost an electron, which the equation doesn't show.", "In the surface with 1 CH₃ on its Cu atom and 1 Cl fewer the gap has closed, or nearly, so electrons have probably moved in a way that this functional and cell describe poorly."]}, "run_times": ["r²SCAN+rVV10 relaxation in our DFT code, with the learned potential PET-MAD choosing the steps, 12 runs (87 to 93 atoms): 189 to 636 s each on 16 vCPUs (AMD EPYC).", "r²SCAN+rVV10 single point in our DFT code, with a search for lower electronic states, 12 runs (87 to 93 atoms): 120 to 302 s each on 16 vCPUs (AMD EPYC).", "search for low forms with the learned potential PET-MAD and D3(BJ), 5 runs (87 to 93 atoms): 865 to 1,837 s each on 16 vCPUs (AMD EPYC).", "search for low forms with the learned potential PET-MAD and D3(BJ) (90 atoms): 885 s on 32 vCPUs (Intel Xeon).", "rev-vdW-DF2 single point in our DFT code, with a search for lower electronic states, 4 runs (87 to 93 atoms): 92 to 247 s each on 16 vCPUs (AMD EPYC).", "RPBE single point in our DFT code, with a search for lower electronic states, 4 runs (87 to 93 atoms): 75 to 159 s each on 16 vCPUs (AMD EPYC).", "HSE06-D3(BJ) single point in our DFT code, with a search for lower electronic states, 4 runs (87 to 93 atoms): 19 to 36 s each on one H200.", "anneals by molecular dynamics, and relaxations with a learned potential, and not DFT, 3 runs (87 to 93 atoms): 50 to 106 s each on one shared H100.", "search for a molecule's low forms with the learned potential OrbMol-v2, 4 runs (2 to 6 atoms): 9 to 19 s each on 8 vCPUs (AMD EPYC).", "r²SCAN+rVV10 relaxation of a molecule in our DFT code, with the learned potential OrbMol-v2 choosing the steps, 4 runs (2 to 6 atoms): 12 to 114 s each on 16 vCPUs (AMD EPYC).", "r²SCAN+rVV10 single point of a molecule in our DFT code, with a search for lower electronic states, 4 runs (2 to 6 atoms): 34 to 121 s each on 8 vCPUs (AMD EPYC).", "rev-vdW-DF2 single point of a molecule in our DFT code, with a search for lower electronic states, 4 runs (2 to 6 atoms): 21 to 66 s each on 8 vCPUs (AMD EPYC).", "RPBE single point of a molecule in our DFT code, with a search for lower electronic states, 4 runs (2 to 6 atoms): 9 to 74 s each on 8 vCPUs (AMD EPYC).", "HSE06-D3(BJ) single point of a molecule in our DFT code, with a search for lower electronic states, 2 runs (2 to 5 atoms): 17 to 21 s each on 8 vCPUs (AMD EPYC).", "ωB97M-V single point of a molecule in our DFT code, with a search for lower electronic states, 2 runs (2 to 5 atoms): 60 to 72 s each on 8 vCPUs (AMD EPYC).", "HSE06-D3(BJ) single point of a molecule in our DFT code, with a search for lower electronic states, 2 runs (3 to 6 atoms): 17 to 19 s each on one H200.", "ωB97M-V single point of a molecule in our DFT code, with a search for lower electronic states, 2 runs (3 to 6 atoms): 19 to 22 s each on one H200.", "r²SCAN+rVV10 single point of the bulk crystal in our DFT code, with a search for lower electronic states (3 atoms): 8 s on 16 vCPUs (AMD EPYC).", "rev-vdW-DF2 single point of the bulk crystal in our DFT code, with a search for lower electronic states (3 atoms): 7 s on 16 vCPUs (AMD EPYC).", "RPBE single point of the bulk crystal in our DFT code, with a search for lower electronic states (3 atoms): 7 s on 16 vCPUs (AMD EPYC).", "HSE06-D3(BJ) single point of the bulk crystal in our DFT code, with a search for lower electronic states (3 atoms): 12 s on one H100."]}